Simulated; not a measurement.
{"material": "Zn₀.₃₇₅Mg₀.₆₂₅Se₀.₃₇₅Te₀.₆₂₅/In₀.₇₅Al₀.₁₂₅Ga₀.₁₂₅As₀.₇₅Sb₀.₂₅ on InAs(110)", "family": "junctions between semiconductors of different families", "design": {"substrate": "InAs", "face": "110", "first": "Zn0.375Mg0.625Se0.375Te0.625", "second": "In0.75Al0.125Ga0.125As0.75Sb0.25"}, "junction": "Zn₀.₃₇₅Mg₀.₆₂₅Se₀.₃₇₅Te₀.₆₂₅/In₀.₇₅Al₀.₁₂₅Ga₀.₁₂₅As₀.₇₅Sb₀.₂₅ on InAs(110)", "substrate": "InAs", "face": "110", "method": "VASP. Each layer is strained to the substrate's lattice and relaxed in r²SCAN+rVV10. Its band edges are HSE06's, plus the shift that spin–orbit coupling gives the valence edge in r²SCAN. A superlattice of the two, relaxed in r²SCAN, lines them up. An alloy's conduction edge is the centre of its lowest unfolded valley. Its valence edge comes from the centre of its cell's three top levels, split again by the standard three-band formula, with its parents' calculated splitting under this strain and the cell's own strength of spin–orbit coupling.", "check_against_measurements": {"summary": "Against 14 measured junctions between families, the barrier for holes missed by 0.38 eV on average and by up to 0.75. Ten have germanium or its tin alloy as one side, six of them from one laboratory, and all ten steps came out too large in size. Only two join a III–V to a II–VI, and both came out about 0.2 eV too small. The other two, with silicon and copper chloride, came out 0.6 eV too small, and silicon-rich layers were left out of these rules after that was seen. Ten were measured on (001), where the offset depends on the interface's make-up, and all were calculated on (110). Barriers for electrons missed by 0.34 on average, their changes were no better than predicting none, and the gaps weren't scored.", "properties": {"barrier for holes": {"bar": "missed, with values 0.38 eV off on average against a bar of 0.34, though its error in a change is 0.17 where predicting no change has 0.49", "least_change_taken_as_resolved": "0.65 eV"}}, "failed": {"barrier for electrons": "an error in a change of 0.34 eV, against a bar of 0.17 and 0.33 for predicting no change"}}, "limits": "The atoms are at rest and the interfaces abrupt. Each layer is taken as coherent and uniform, whether or not it could be grown so. This method's gaps are mostly too small, by up to about 0.3 eV in cubic III–V compounds, 0.5 in cubic II–VI ones and 0.9 in ZnO, so it can close a narrow gap that is really open. Real interfaces between families mix and dope each other, which is left out. Against the centre of the top levels in cells of 256 atoms, in r²SCAN without spin–orbit coupling, an alloy's valence edge was mostly within 0.04 eV, but up to 0.12 too low in alloys of very unlike anions, whose highest, partly localised level lay up to 0.18 above it. The small cell also mixes the valleys, so the conduction edge can lie 0.3 eV above the cell's lowest level, and is then uncertain by about 0.1.", "definition": "A barrier is the step in energy that a carrier meets in passing from the first layer into the second, as the mean of the superlattice's two interfaces. For electrons it is the second layer's conduction edge less the first's, and for holes the first layer's valence edge less the second's.", "barriers_eV": {"HSE06": {"electrons": -1.126, "holes": -0.985}, "HSE06 with spin–orbit coupling": {"electrons": -1.126, "holes": -0.904}}, "alignment_as_calculated": "of type I, with both carriers in the second layer", "first_layer": {"material": "Zn0.375Mg0.625Se0.375Te0.625", "cell": "one special quasirandom structure of 32 atoms", "unstrained_a_by_Vegards_law_A": 6.132, "mean_strain_in_plane_percent": -0.75, "strain_along_growth_axis_percent": 0.51, "mean_tensile_stress_in_plane_GPa": -0.6, "mean_bond_lengths_A": {"Mg–Se": 2.579, "Mg–Te": 2.759, "Zn–Se": 2.487, "Zn–Te": 2.641}, "band_gap_eV": {"HSE06": 2.587, "HSE06 with spin–orbit coupling": 2.378}, "HSE06_valleys_above_conduction_edge_eV": {"Γ": [0.0], "X": [0.75, 0.75, 0.68], "Δ": [0.89, 0.89, 0.81], "L": [1.03, 1.03, 0.96, 0.96]}, "splitting_of_top_two_valence_bands_from_its_parents_under_this_strain_eV": 0.053, "small_cells_own_highest_level_above_the_valence_edge_eV": 0.024, "structure_before_relaxing": {"cell_A": [[8.607, 0.0, 0.0], [0.0, 12.172, 0.0], [0.0, 0.0, 8.711]], "symbols": ["Zn", "Se", "Mg", "Te", "Mg", "Te", "Mg", "Te", "Zn", "Te", "Mg", "Te", "Zn", "Te", "Mg", "Te", "Mg", "Se", "Zn", "Te", "Mg", "Se", "Zn", "Se", "Zn", "Se", "Mg", "Se", "Mg", "Te", "Mg", "Te"], "positions_A": [[0.0, 0.0, 1.089], [0.0, 1.522, 3.267], [2.152, 3.043, 3.267], [2.152, 4.564, 1.089], [0.0, 0.0, 5.445], [0.0, 1.522, 7.622], [2.152, 3.043, 7.622], [2.152, 4.564, 5.445], [0.0, 6.086, 1.089], [0.0, 7.608, 3.267], [2.152, 9.129, 3.267], [2.152, 10.65, 1.089], [0.0, 6.086, 5.445], [0.0, 7.608, 7.622], [2.152, 9.129, 7.622], [2.152, 10.65, 5.445], [4.303, 0.0, 1.089], [4.303, 1.522, 3.267], [6.455, 3.043, 3.267], [6.455, 4.564, 1.089], [4.303, 0.0, 5.445], [4.303, 1.522, 7.622], [6.455, 3.043, 7.622], [6.455, 4.564, 5.445], [4.303, 6.086, 1.089], [4.303, 7.608, 3.267], [6.455, 9.129, 3.267], [6.455, 10.65, 1.089], [4.303, 6.086, 5.445], [4.303, 7.608, 7.622], [6.455, 9.129, 7.622], [6.455, 10.65, 5.445]]}, "structure_after_relaxing": {"cell_A": [[8.607, 0.0, 0.0], [0.0, 12.172, 0.0], [0.0, 0.0, 8.716]], "symbols": ["Zn", "Se", "Mg", "Te", "Mg", "Te", "Mg", "Te", "Zn", "Te", "Mg", "Te", "Zn", "Te", "Mg", "Te", "Mg", "Se", "Zn", "Te", "Mg", "Se", "Zn", "Se", "Zn", "Se", "Mg", "Se", "Mg", "Te", "Mg", "Te"], "positions_A": [[-0.14, 0.07, 1.204], [-0.133, 1.563, 3.188], [2.123, 2.849, 3.242], [2.184, 4.601, 1.14], [-0.058, 0.121, 5.311], [-0.094, 1.533, 7.709], [2.284, 2.968, 7.675], [2.115, 4.521, 5.422], [-0.029, 5.998, 1.084], [-0.058, 7.441, 3.281], [2.239, 8.993, 3.238], [2.111, 10.83, 1.145], [-0.137, 5.892, 5.441], [-0.053, 7.445, 7.605], [2.12, 9.158, 7.652], [2.185, 10.723, 5.394], [4.467, 0.214, 1.115], [4.409, 1.628, 3.276], [6.46, 3.035, 3.319], [6.416, 4.507, 1.111], [4.355, 0.243, 5.446], [4.435, 1.595, 7.636], [6.401, 3.1, 7.563], [6.483, 4.407, 5.42], [4.327, 6.109, 1.19], [4.344, 7.523, 3.209], [6.356, 9.11, 3.105], [6.479, 10.769, 1.139], [4.457, 6.031, 5.335], [4.342, 7.54, 7.7], [6.483, 9.267, 7.773], [6.408, 10.624, 5.396]]}}, "second_layer": {"material": "In0.75Al0.125Ga0.125As0.75Sb0.25", "cell": "one special quasirandom structure of 32 atoms", "unstrained_a_by_Vegards_law_A": 6.092, "mean_strain_in_plane_percent": -0.1, "strain_along_growth_axis_percent": -0.01, "mean_tensile_stress_in_plane_GPa": -0.2, "mean_bond_lengths_A": {"Al–As": 2.507, "Al–Sb": 2.625, "Ga–As": 2.506, "Ga–Sb": 2.643, "In–As": 2.64, "In–Sb": 2.771}, "band_gap_eV": {"HSE06": 0.475, "HSE06 with spin–orbit coupling": 0.348}, "HSE06_valleys_above_conduction_edge_eV": {"Γ": [0.0], "L": [0.96, 0.96, 0.97, 0.95], "X": [1.48, 1.45, 1.39], "Δ": [1.5, 1.49, 1.43]}, "splitting_of_top_two_valence_bands_from_its_parents_under_this_strain_eV": 0.008, "small_cells_own_highest_level_above_the_valence_edge_eV": 0.036, "structure_before_relaxing": {"cell_A": [[8.607, 0.0, 0.0], [0.0, 12.172, 0.0], [0.0, 0.0, 8.62]], "symbols": ["In", "As", "In", "As", "In", "Sb", "In", "As", "In", "As", "In", "As", "Ga", "Sb", "In", "Sb", "In", "As", "In", "As", "In", "Sb", "Al", "As", "In", "As", "In", "As", "Al", "As", "Ga", "As"], "positions_A": [[0.0, 0.0, 1.078], [0.0, 1.522, 3.233], [2.152, 3.043, 3.233], [2.152, 4.564, 1.078], [0.0, 0.0, 5.388], [0.0, 1.522, 7.543], [2.152, 3.043, 7.543], [2.152, 4.564, 5.388], [0.0, 6.086, 1.078], [0.0, 7.608, 3.233], [2.152, 9.129, 3.233], [2.152, 10.65, 1.078], [0.0, 6.086, 5.388], [0.0, 7.608, 7.543], [2.152, 9.129, 7.543], [2.152, 10.65, 5.388], [4.303, 0.0, 1.078], [4.303, 1.522, 3.233], [6.455, 3.043, 3.233], [6.455, 4.564, 1.078], [4.303, 0.0, 5.388], [4.303, 1.522, 7.543], [6.455, 3.043, 7.543], [6.455, 4.564, 5.388], [4.303, 6.086, 1.078], [4.303, 7.608, 3.233], [6.455, 9.129, 3.233], [6.455, 10.65, 1.078], [4.303, 6.086, 5.388], [4.303, 7.608, 7.543], [6.455, 9.129, 7.543], [6.455, 10.65, 5.388]]}, "structure_after_relaxing": {"cell_A": [[8.607, 0.0, 0.0], [0.0, 12.172, 0.0], [0.0, 0.0, 8.615]], "symbols": ["In", "As", "In", "As", "In", "Sb", "In", "As", "In", "As", "In", "As", "Ga", "Sb", "In", "Sb", "In", "As", "In", "As", "In", "Sb", "Al", "As", "In", "As", "In", "As", "Al", "As", "Ga", "As"], "positions_A": [[-0.038, -0.097, 1.122], [-0.026, 1.541, 3.211], [2.161, 3.073, 3.273], [2.174, 4.614, 1.119], [-0.141, 0.009, 5.332], [-0.108, 1.656, 7.552], [2.148, 3.257, 7.493], [2.168, 4.788, 5.343], [-0.039, 6.013, 1.148], [-0.036, 7.471, 3.317], [2.154, 8.935, 3.198], [2.165, 10.583, 1.136], [-0.026, 6.049, 5.323], [-0.086, 7.591, 7.469], [2.261, 9.086, 7.601], [2.159, 10.663, 5.349], [4.335, -0.071, 1.139], [4.328, 1.552, 3.209], [6.446, 3.091, 3.249], [6.438, 4.514, 1.024], [4.429, 0.036, 5.314], [4.407, 1.659, 7.549], [6.455, 3.301, 7.509], [6.442, 4.686, 5.421], [4.352, 6.096, 1.057], [4.333, 7.462, 3.315], [6.443, 9.028, 3.259], [6.432, 10.477, 1.016], [4.336, 6.115, 5.39], [4.418, 7.574, 7.446], [6.371, 9.128, 7.507], [6.429, 10.529, 5.443]]}}, "superlattice_before_relaxing": {"cell_A": [[8.607, 0.0, 0.0], [0.0, 12.172, 0.0], [0.0, 0.0, 34.662]], "symbols": ["Zn", "Se", "Mg", "Te", "Mg", "Te", "Mg", "Te", "Zn", "Te", "Mg", "Te", "Zn", "Te", "Mg", "Te", "Mg", "Se", "Zn", "Te", "Mg", "Se", "Zn", "Se", "Zn", "Se", "Mg", "Se", "Mg", "Te", "Mg", "Te", "Zn", "Se", "Mg", "Te", "Mg", "Te", "Mg", "Te", "Zn", "Te", "Mg", "Te", "Zn", "Te", "Mg", "Te", "Mg", "Se", "Zn", "Te", "Mg", "Se", "Zn", "Se", "Zn", "Se", "Mg", "Se", "Mg", "Te", "Mg", "Te", "In", "As", "In", "As", "In", "Sb", "In", "As", "In", "As", "In", "As", "Ga", "Sb", "In", "Sb", "In", "As", "In", "As", "In", "Sb", "Al", "As", "In", "As", "In", "As", "Al", "As", "Ga", "As", "In", "As", "In", "As", "In", "Sb", "In", "As", "In", "As", "In", "As", "Ga", "Sb", "In", "Sb", "In", "As", "In", "As", "In", "Sb", "Al", "As", "In", "As", "In", "As", "Al", "As", "Ga", "As"], "positions_A": [[8.467, 0.07, 1.204], [8.474, 1.563, 3.188], [2.123, 2.849, 3.242], [2.184, 4.601, 1.14], [8.549, 0.121, 5.311], [8.513, 1.533, 7.709], [2.284, 2.968, 7.675], [2.115, 4.521, 5.422], [8.578, 5.998, 1.084], [8.549, 7.441, 3.281], [2.239, 8.993, 3.238], [2.111, 10.83, 1.145], [8.47, 5.892, 5.441], [8.554, 7.445, 7.605], [2.12, 9.158, 7.652], [2.185, 10.723, 5.394], [4.467, 0.214, 1.115], [4.409, 1.628, 3.276], [6.46, 3.035, 3.319], [6.416, 4.507, 1.111], [4.355, 0.243, 5.446], [4.435, 1.595, 7.636], [6.401, 3.1, 7.563], [6.483, 4.407, 5.42], [4.327, 6.109, 1.19], [4.344, 7.523, 3.209], [6.356, 9.11, 3.105], [6.479, 10.769, 1.139], [4.457, 6.031, 5.335], [4.342, 7.54, 7.7], [6.483, 9.267, 7.773], [6.408, 10.624, 5.396], [8.467, 0.07, 9.921], [8.474, 1.563, 11.904], [2.123, 2.849, 11.958], [2.184, 4.601, 9.856], [8.549, 0.121, 14.027], [8.513, 1.533, 16.425], [2.284, 2.968, 16.392], [2.115, 4.521, 14.138], [8.578, 5.998, 9.8], [8.549, 7.441, 11.998], [2.239, 8.993, 11.954], [2.111, 10.83, 9.862], [8.47, 5.892, 14.158], [8.554, 7.445, 16.322], [2.12, 9.158, 16.368], [2.185, 10.723, 14.11], [4.467, 0.214, 9.832], [4.409, 1.628, 11.993], [6.46, 3.035, 12.036], [6.416, 4.507, 9.827], [4.355, 0.243, 14.162], [4.435, 1.595, 16.352], [6.401, 3.1, 16.28], [6.483, 4.407, 14.137], [4.327, 6.109, 9.906], [4.344, 7.523, 11.925], [6.356, 9.11, 11.821], [6.479, 10.769, 9.855], [4.457, 6.031, 14.051], [4.342, 7.54, 16.416], [6.483, 9.267, 16.489], [6.408, 10.624, 14.113], [8.568, 12.075, 18.555], [8.581, 1.541, 20.644], [2.161, 3.073, 20.706], [2.174, 4.614, 18.552], [8.466, 0.009, 22.765], [8.499, 1.656, 24.985], [2.148, 3.257, 24.926], [2.168, 4.788, 22.775], [8.568, 6.013, 18.581], [8.571, 7.471, 20.75], [2.154, 8.935, 20.631], [2.165, 10.583, 18.569], [8.581, 6.049, 22.756], [8.521, 7.591, 24.902], [2.261, 9.086, 25.034], [2.159, 10.663, 22.782], [4.335, 12.101, 18.572], [4.328, 1.552, 20.642], [6.446, 3.091, 20.682], [6.438, 4.514, 18.457], [4.429, 0.036, 22.747], [4.407, 1.659, 24.982], [6.455, 3.301, 24.942], [6.442, 4.686, 22.853], [4.352, 6.096, 18.489], [4.333, 7.462, 20.748], [6.443, 9.028, 20.692], [6.432, 10.477, 18.449], [4.336, 6.115, 22.823], [4.418, 7.574, 24.879], [6.371, 9.128, 24.94], [6.429, 10.529, 22.876], [8.568, 12.075, 27.17], [8.581, 1.541, 29.259], [2.161, 3.073, 29.32], [2.174, 4.614, 27.166], [8.466, 0.009, 31.38], [8.499, 1.656, 33.599], [2.148, 3.257, 33.54], [2.168, 4.788, 31.39], [8.568, 6.013, 27.196], [8.571, 7.471, 29.365], [2.154, 8.935, 29.246], [2.165, 10.583, 27.184], [8.581, 6.049, 31.371], [8.521, 7.591, 33.516], [2.261, 9.086, 33.648], [2.159, 10.663, 31.396], [4.335, 12.101, 27.186], [4.328, 1.552, 29.257], [6.446, 3.091, 29.297], [6.438, 4.514, 27.072], [4.429, 0.036, 31.362], [4.407, 1.659, 33.597], [6.455, 3.301, 33.556], [6.442, 4.686, 31.468], [4.352, 6.096, 27.104], [4.333, 7.462, 29.363], [6.443, 9.028, 29.307], [6.432, 10.477, 27.063], [4.336, 6.115, 31.437], [4.418, 7.574, 33.494], [6.371, 9.128, 33.555], [6.429, 10.529, 31.49]]}, "superlattice_after_relaxing": {"cell_A": [[8.607, 0.0, 0.0], [0.0, 12.172, 0.0], [0.0, 0.0, 34.662]], "symbols": ["Zn", "Se", "Mg", "Te", "Mg", "Te", "Mg", "Te", "Zn", "Te", "Mg", "Te", "Zn", "Te", "Mg", "Te", "Mg", "Se", "Zn", "Te", "Mg", "Se", "Zn", "Se", "Zn", "Se", "Mg", "Se", "Mg", "Te", "Mg", "Te", "Zn", "Se", "Mg", "Te", "Mg", "Te", "Mg", "Te", "Zn", "Te", "Mg", "Te", "Zn", "Te", "Mg", "Te", "Mg", "Se", "Zn", "Te", "Mg", "Se", "Zn", "Se", "Zn", "Se", "Mg", "Se", "Mg", "Te", "Mg", "Te", "In", "As", "In", "As", "In", "Sb", "In", "As", "In", "As", "In", "As", "Ga", "Sb", "In", "Sb", "In", "As", "In", "As", "In", "Sb", "Al", "As", "In", "As", "In", "As", "Al", "As", "Ga", "As", "In", "As", "In", "As", "In", "Sb", "In", "As", "In", "As", "In", "As", "Ga", "Sb", "In", "Sb", "In", "As", "In", "As", "In", "Sb", "Al", "As", "In", "As", "In", "As", "Al", "As", "Ga", "As"], "positions_A": [[8.423, 0.032, 1.109], [8.473, 1.509, 3.15], [2.12, 2.827, 3.136], [2.205, 4.736, 1.114], [8.549, 0.101, 5.287], [8.508, 1.502, 7.679], [2.265, 2.949, 7.624], [2.113, 4.471, 5.349], [8.569, 6.103, 1.127], [8.553, 7.455, 3.365], [2.253, 8.958, 3.312], [2.087, 10.747, 1.203], [8.474, 5.854, 5.461], [8.551, 7.407, 7.613], [2.116, 9.103, 7.641], [2.19, 10.718, 5.423], [4.484, 0.026, 1.257], [4.398, 1.583, 3.312], [6.458, 2.977, 3.321], [6.42, 4.587, 1.178], [4.358, 0.234, 5.488], [4.422, 1.578, 7.659], [6.397, 3.075, 7.551], [6.478, 4.377, 5.406], [4.37, 6.281, 0.99], [4.349, 7.514, 3.154], [6.36, 9.076, 3.04], [6.484, 10.574, 0.939], [4.449, 5.994, 5.26], [4.338, 7.487, 7.635], [6.473, 9.219, 7.716], [6.403, 10.606, 5.334], [8.468, 0.02, 9.878], [8.477, 1.518, 11.857], [2.126, 2.795, 11.935], [2.183, 4.552, 9.831], [8.55, 0.071, 13.962], [8.535, 1.532, 16.325], [2.29, 2.983, 16.469], [2.124, 4.443, 14.132], [8.582, 5.959, 9.803], [8.554, 7.412, 11.989], [2.249, 8.957, 11.947], [2.108, 10.771, 9.843], [8.476, 5.811, 14.11], [8.58, 7.443, 16.215], [2.129, 9.172, 16.339], [2.2, 10.709, 14.074], [4.46, 0.138, 9.815], [4.41, 1.573, 11.965], [6.459, 2.984, 12.026], [6.422, 4.469, 9.818], [4.364, 0.23, 14.152], [4.418, 1.546, 16.367], [6.395, 3.1, 16.376], [6.478, 4.34, 14.133], [4.327, 6.059, 9.851], [4.345, 7.483, 11.871], [6.351, 9.075, 11.8], [6.48, 10.709, 9.809], [4.453, 5.95, 13.956], [4.304, 7.486, 16.296], [6.455, 9.18, 16.46], [6.403, 10.587, 14.095], [8.607, 12.112, 18.701], [8.591, 1.618, 20.724], [2.155, 3.143, 20.792], [2.157, 4.473, 18.544], [8.464, 0.029, 22.805], [8.496, 1.694, 25.016], [2.151, 3.289, 24.948], [2.173, 4.859, 22.833], [8.593, 5.914, 18.607], [8.581, 7.504, 20.7], [2.156, 9.008, 20.557], [2.155, 10.622, 18.458], [8.585, 6.117, 22.75], [8.518, 7.64, 24.914], [2.263, 9.131, 25.038], [2.159, 10.68, 22.763], [4.317, 12.129, 18.606], [4.317, 1.626, 20.634], [6.452, 3.151, 20.682], [6.436, 4.462, 18.4], [4.428, 0.066, 22.72], [4.414, 1.693, 24.967], [6.457, 3.35, 24.945], [6.444, 4.744, 22.862], [4.305, 5.934, 18.692], [4.327, 7.514, 20.791], [6.45, 9.079, 20.743], [6.461, 10.613, 18.599], [4.34, 6.18, 22.871], [4.422, 7.621, 24.931], [6.369, 9.175, 24.994], [6.424, 10.556, 22.932], [8.573, 12.127, 27.217], [8.586, 1.578, 29.32], [2.164, 3.117, 29.323], [2.174, 4.653, 27.179], [8.467, 0.074, 31.473], [8.461, 1.665, 33.734], [2.144, 3.193, 33.408], [2.165, 4.845, 31.376], [8.57, 6.055, 27.21], [8.578, 7.523, 29.382], [2.156, 9.0, 29.255], [2.169, 10.637, 27.184], [8.584, 6.124, 31.407], [8.501, 7.546, 33.637], [2.243, 9.029, 33.589], [2.158, 10.715, 31.421], [4.336, 12.161, 27.202], [4.325, 1.586, 29.297], [6.447, 3.123, 29.306], [6.439, 4.552, 27.084], [4.426, 0.108, 31.445], [4.429, 1.684, 33.708], [6.441, 3.316, 33.473], [6.45, 4.755, 31.455], [4.351, 6.133, 27.146], [4.326, 7.511, 29.4], [6.443, 9.067, 29.316], [6.433, 10.535, 27.099], [4.34, 6.171, 31.481], [4.441, 7.583, 33.575], [6.392, 9.119, 33.453], [6.429, 10.59, 31.479]]}, "run_times": ["r²SCAN+rVV10 relaxation of a strained layer in VASP, 2 runs (32 atoms): 2,275 to 5,649 s each on 16 vCPUs (AMD EPYC).", "r²SCAN and HSE06 levels of a strained layer in VASP, 2 runs (32 atoms): 1,590 to 1,950 s each on 16 vCPUs (AMD EPYC).", "r²SCAN levels of a strained layer, without and with spin–orbit coupling, in VASP, 2 runs (32 atoms): 685 to 951 s each on 16 vCPUs (AMD EPYC).", "r²SCAN relaxation of the superlattice in VASP (128 atoms): 4,211 s on 60 vCPUs (AMD EPYC)."]}